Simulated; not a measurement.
{"material": "amorphous In₅₈Si₂₅Mg₁₇ oxide", "family": "amorphous oxide semiconductors", "design": {"base": "In", "second": "Mg", "second_percent": 17, "third": "Si", "third_percent": 25, "fourth": null, "fourth_percent": 0}, "nominal_atomic_percent": {"In": 22.83, "Mg": 6.69, "O": 60.63, "Si": 9.84}, "method": "The learned potential PET-MAD-S 1.6 cooled 6 melts of about 101 atoms (starting temperature 3500 to 4200 K) at 78 to 92 K/ps, with its pressure corrected to DFT's, to 45% of their starting temperature, and then to 300 K in a few ps. r²SCAN+rVV10 then relaxed each glass's atoms and volume at 0 K. Springs kept the hot anions from pairing. So fast a quench leaves more disorder than a real glass has, and the composition may really crystallise or unmix. VASP then calculated the cells in r²SCAN+rVV10 at one k-point, without spin. A cell counts as relaxed if no force is over 0.15 eV/Å. A learned potential proposes how the ions follow a strain or a field, and directions in which it slides are pinned. That can leave one cell's modulus a fifth too high. The moduli are Voigt's averages, an upper bound. Neighbours are counted within 1.32 times the cation's usual distance to its three nearest anions, and their means are over the cations. The mean bond length averages each kind of bond's median. The formation energy is from the elements' crystals and molecules, whose runs had their own cutoff and k-meshes, with no correction. The electrons' responses are plain r²SCAN's. The spectrum is of independent electrons on a finer mesh, with the empty bands raised by HSE06's shift. Tauc's line is fitted where α is 30,000 to 200,000 per cm, and no gap is given where it ends well below the cells' lowest transitions. The index is at 633 nm, from ε∞ in a finite field, with that spectrum's dispersion.", "check_against_measurements": {"summary": "Against measurements on dense films and bulk glasses of oxides and oxynitrides, this method's mean error, and its root-mean-square error in a change, were: density 1% low and 5% (45 cases); Young's modulus 18% low and 21% (29 cases); index 1% high and 3% (34 cases); dielectric constant κ 3% low and 37% (76 cases); Tauc gap 13% low and 23% (31 cases, and 1 with no value). Over amorphous materials of all sorts, they were 1% high and 2% for 50 bond lengths, and 1% high and 13% for 53 coordination numbers. No formation energy or thermal conductivity was compared.", "properties": {"density": {"bar": "met", "least_change_taken_as_resolved": "12%"}, "Young's modulus": {"bar": "missed, with an error in a change of 21% (23% among films), against a bar of 11% and 64% for predicting no change", "least_change_taken_as_resolved": "26%"}, "refractive index": {"bar": "missed, with an error in a change of 4.1% among films, against a bar of 3.5% and 19% for predicting no change", "least_change_taken_as_resolved": "7%"}, "dielectric constant κ": {"bar": "missed, with an error in a change of 37% (45% among films), against a bar of 15% and 90% for predicting no change", "least_change_taken_as_resolved": "57%"}, "mean bond length": {"bar": "missed, with an error in a change of 2.7% among films, against a bar of 2% and 22% for predicting no change", "least_change_taken_as_resolved": "4%"}, "mean coordination number": {"bar": "missed, with an error in a change of 13% (15% among films), against a bar of 10% and 69% for predicting no change", "least_change_taken_as_resolved": "17%"}}}, "density_g_per_cm3": {"mean": 5.314, "standard_error": 0.047, "cells": 6}, "youngs_modulus_gpa": {"mean": 109.828, "standard_error": 4.908, "cells": 6}, "refractive_index": {"mean": 1.884, "standard_error": 0.008, "cells": 4}, "static_dielectric_constant": {"mean": 10.97, "standard_error": 0.544, "cells": 4}, "mean_coordination": {"mean": 5.142, "standard_error": 0.057, "cells": 6}, "mean_bond_length_angstrom": {"mean": 2.041, "standard_error": 0.005, "cells": 6}, "formation_energy_ev_per_atom": {"mean": -2.295, "standard_error": 0.009, "cells": 6}, "reuss_lower_bound_on_youngs_modulus_gpa": 104.301, "neighbours": {"In": {"O": {"number": 5.594, "median_distance_angstrom": 2.164}}, "Mg": {"O": {"number": 5.268, "median_distance_angstrom": 2.054}}, "O": {"In": {"number": 2.098, "median_distance_angstrom": 2.164}, "Mg": {"number": 0.587, "median_distance_angstrom": 2.054}, "Si": {"number": 0.655, "median_distance_angstrom": 1.635}}, "Si": {"O": {"number": 4.017, "median_distance_angstrom": 1.635}}}, "notes_on_the_results": {"remarks": ["HSE06's highest filled and lowest empty levels at Γ, which may be a defect's, lie 2.81, 2.86, 2.83, 3.11 eV apart in the cells. It puts the six levels on each side of the gap 1.13 eV further apart, on average, than r²SCAN does.", "No Tauc gap is given, since the fitted line ends below the cells' lowest transitions.", "The cells' own indices are 1.881, 1.908, 1.874, 1.872, and those cells' mean density is 5.272 g/cm³."]}, "run_times": ["melt and quench on the learned potential PET-MAD-S 1.6 (with VASP's single points, to correct its pressure), 6 runs (99 to 104 atoms): 2,769 to 5,750 s each on 16 vCPUs (AMD EPYC).", "r²SCAN+rVV10 relaxation in VASP, 6 runs (99 to 104 atoms): 506 to 1,991 s each on 16 vCPUs (AMD EPYC).", "r²SCAN response to a field in VASP, 4 runs (99 to 104 atoms): 1,506 to 2,562 s each on 16 vCPUs (AMD EPYC).", "r²SCAN+rVV10 force constants in VASP, 4 runs (99 to 104 atoms): 665 to 1,199 s each on 16 vCPUs (AMD EPYC, Intel Xeon).", "r²SCAN+rVV10 elastic constants in VASP, 6 runs (99 to 104 atoms): 985 to 1,586 s each on 16 vCPUs (AMD EPYC, Intel Xeon).", "HSE06 levels in VASP, 4 runs (99 to 104 atoms): 178 to 314 s each on 16 vCPUs (AMD EPYC, Intel Xeon).", "r²SCAN optical spectrum in VASP, 4 runs (99 to 104 atoms): 903 to 1,622 s each on 16 vCPUs (AMD EPYC)."]}